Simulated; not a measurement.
{"formula": "BaB2S4", "space_group": "Cc", "property": "effective masses", "method": {"name": "r²SCAN without spin–orbit coupling or phonons, as the bare bands' conductivity masses, averaged over each edge's carriers at 300 K", "program": "The DFT code and BoltzTraP2 26.3.1"}, "notes": ["A carrier's mass is the harmonic mean over directions.", "The distance to the next band is the least at one k-point, among the states within 0.1 eV of the edge.", "Coordinates of k are in the reciprocal axes of the conventional cell.", "The remaining notes are on the crystal's structure and ground state.", "The gap in r²SCAN is typically 20 to 30% too narrow, by our tests."], "caution": "Some of these results are doubtful; see the notes after them.", "structure": {"cell": {"a": 6.742, "b": 15.815, "c": 6.06, "beta": 110.28}, "sites": [["Ba", "4a", 0, 0.154, 0], ["B", "4a", 0.0717, 0.481, 0.9011], ["B", "4a", 0.3121, 0.1331, 0.5867], ["S", "4a", 0.1201, 0.2154, 0.537], ["S", "4a", 0.2487, 0.4876, 0.7144], ["S", "4a", 0.3169, 0.0498, 0.7939], ["S", "4a", 0.4776, 0.1351, 0.4041]], "relaxed_in": "r²SCAN", "starting_structure": "a measured one from the Crystallography Open Database"}, "values": {"electron_mass_mₑ": 1.3, "electron_masses_by_direction_mₑ": {"at 8° from a": 0.77, "at 8° from the normal to the ab plane": 1.4, "along b": 4.2}, "electron_density_of_states_mass_mₑ": 2.2, "effective_density_of_conduction_states_at_300_K_per_cm3": 8e+19, "conduction_bottom_at": "near k = (0.44, 0, −0.46)", "distance_to_the_next_conduction_band_eV": 0.53, "hole_mass_mₑ": 3.2, "hole_masses_by_direction_mₑ": {"at 2° from the normal to the ab plane": 1.9, "along b": 4.2, "at 2° from a": 5.5}, "hole_density_of_states_mass_mₑ": 4.4, "effective_density_of_valence_states_at_300_K_per_cm3": 2.3e+20, "valence_top_at": "zone-boundary point k = (0, 1, 0)", "distance_to_the_next_valence_band_eV": 0.02}, "ground_state": {"method": "r²SCAN", "program": "dft", "energy_above_hull_meV_per_atom": 0, "magnetic_order": "none"}, "notes_on_the_results": {"on_the_method": {"known_error": "We have no test on bands as narrow as its holes', whose masses depend strongly on the functional, and whose real carriers often hop as small polarons, while in our tests the electrons' masses of 12 semiconductors were 8% off HSE06's."}}, "run_times": {"this_property": ["r²SCAN single point with band energies, 5 runs (14 atoms, 36 k-points): from 9 s (bands at 63 k-points) to 49 s (bands at 320 k-points) on 16 vCPUs (Intel Xeon), summing to 2.7 min.", "r²SCAN single point with band energies (14 atoms, 36 k-points, bands at 1 k-point): 6 s on 4 vCPUs (AMD EPYC).", "BoltzTraP2, band interpolation and Boltzmann transport (14 atoms, 5 bands, 565 irreducible k-points): 6 s on 4 vCPUs (Intel Xeon).", "Together these used 45 vCPU-minutes."]}}